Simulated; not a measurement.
{"formula": "Sr3Ca5Te8", "space_group": "R-3m", "property": "infrared spectrum", "method": {"name": "r²SCAN+rVV10, from the harmonic vibrations at Γ and the Born charges, with the response to a field in r²SCAN", "program": "dft", "known_error": "In our tests of r²SCAN on 200 measured infrared and Raman lines of 41 crystals, half of the frequencies were within 1.6% and nine in ten within 7%, soft ones worst, but no intensity was compared with a measurement."}, "notes": ["By symmetry, the optical modes are 3A1g + 4Eg, seen in Raman spectra alone; 8A2u + 11Eu, seen in infrared spectra alone; and 3A1u + A2g, seen in neither.", "Only a few kinds of bond are examined in naming a mode's motion, so it may also stretch others.", "The lines are at their harmonic, transverse frequencies. Stability away from Γ wasn't calculated. Intensities are areas, averaged over directions and for a mole of the formula as it's written. A relative one has the largest as 100, and is null where symmetry forbids the line. Brackets give the direction of the field that is absorbed. Only the main shares of the kinetic energy are given.", "The values leave out spin–orbit coupling.", "The remaining notes are on the crystal's structure and ground state.", "The gap in r²SCAN+rVV10 is typically 20 to 30% too narrow, by our tests.", "With spin–orbit coupling a gap in r²SCAN+rVV10 is usually too narrow, so it needn't be nearer the real one than the gap without."], "caution": "Some of these results are doubtful; see the notes after them.", "structure": {"cell": {"a": 9.147, "c": 22.417}, "sites": [["Sr", "9d", 0.5, 0, 0.5], ["Ca", "3a", 0, 0, 0], ["Ca", "3b", 0, 0, 0.5], ["Ca", "9e", 0.5, 0, 0], ["Te", "6c", 0, 0, 0.2543], ["Te", "18h", 0.1638, 0.8362, 0.5862]], "relaxed_in": "r²SCAN+rVV10", "starting_structure": "a calculated one from the Alexandria database"}, "values": {"infrared_active_lines": 19, "strongest_line_cm-1": 159, "its_intensity_km_per_mol": 1049, "total_intensity_km_per_mol": 3613, "highest_polar_longitudinal_frequency_cm-1": 219, "lines": [{"frequency_cm-1": 53, "symmetry": "A1u", "relative_intensity": null, "raman_active": false, "kinetic_energy": "Te 65%, Sr 27%"}, {"frequency_cm-1": 54, "symmetry": "Eu (⊥ c)", "relative_intensity": 0, "raman_active": false, "kinetic_energy": "Te 66%, Sr 26%"}, {"frequency_cm-1": 55, "symmetry": "Eu (⊥ c)", "relative_intensity": 0, "raman_active": false, "kinetic_energy": "Te 73%"}, {"frequency_cm-1": 56, "symmetry": "A2u (∥ c)", "relative_intensity": 0, "raman_active": false, "kinetic_energy": "Te 74%"}, {"frequency_cm-1": 78, "symmetry": "Eg", "relative_intensity": null, "raman_active": true, "kinetic_energy": "Te 100%"}, {"frequency_cm-1": 79, "symmetry": "Eu (⊥ c)", "relative_intensity": 0, "raman_active": false, "kinetic_energy": "Te 69%, Sr 23%"}, {"frequency_cm-1": 80, "symmetry": "A2u (∥ c)", "relative_intensity": 0, "raman_active": false, "kinetic_energy": "Te 71%, Sr 19%"}, {"frequency_cm-1": 92, "symmetry": "Eg", "relative_intensity": null, "raman_active": true, "kinetic_energy": "Te 100%"}, {"frequency_cm-1": 92, "symmetry": "A1g", "relative_intensity": null, "raman_active": true, "kinetic_energy": "Te 100%"}, {"frequency_cm-1": 93, "symmetry": "A2g", "relative_intensity": null, "raman_active": false, "kinetic_energy": "Te 100%"}, {"frequency_cm-1": 94, "symmetry": "Eg", "relative_intensity": null, "raman_active": true, "kinetic_energy": "Te 100%"}, {"frequency_cm-1": 107, "symmetry": "A1g", "relative_intensity": null, "raman_active": true, "kinetic_energy": "Te 100%"}, {"frequency_cm-1": 114, "symmetry": "Eu (⊥ c)", "relative_intensity": 20, "raman_active": false, "kinetic_energy": "Sr 73%", "motion": "stretches Sr–Te"}, {"frequency_cm-1": 116, "symmetry": "Eg", "relative_intensity": null, "raman_active": true, "kinetic_energy": "Te 100%"}, {"frequency_cm-1": 116, "symmetry": "A1g", "relative_intensity": null, "raman_active": true, "kinetic_energy": "Te 100%"}, {"frequency_cm-1": 116, "symmetry": "A1u", "relative_intensity": null, "raman_active": false, "kinetic_energy": "Sr 69%, Ca 16%, Te 16%", "motion": "stretches Sr–Te"}, {"frequency_cm-1": 118, "symmetry": "Eu (⊥ c)", "relative_intensity": 0, "raman_active": false, "kinetic_energy": "Sr 62%, Ca 20%, Te 18%", "motion": "stretches Sr–Te"}, {"frequency_cm-1": 123, "symmetry": "A2u (∥ c)", "relative_intensity": 10, "raman_active": false, "kinetic_energy": "Sr 44%, Ca 43%", "motion": "stretches Sr–Te and Ca–Te"}, {"frequency_cm-1": 123, "symmetry": "Eu (⊥ c)", "relative_intensity": 3, "raman_active": false, "kinetic_energy": "Sr 44%, Ca 44%", "motion": "stretches Sr–Te and Ca–Te"}, {"frequency_cm-1": 141, "symmetry": "A2u (∥ c)", "relative_intensity": 33, "raman_active": false, "kinetic_energy": "Sr 58%, Te 29%", "motion": "stretches Sr–Te"}, {"frequency_cm-1": 145, "symmetry": "A2u (∥ c)", "relative_intensity": 51, "raman_active": false, "kinetic_energy": "Ca 77%, Te 20%", "motion": "stretches Ca–Te"}, {"frequency_cm-1": 146, "symmetry": "Eu (⊥ c)", "relative_intensity": 96, "raman_active": false, "kinetic_energy": "Ca 79%, Te 19%", "motion": "stretches Ca–Te"}, {"frequency_cm-1": 151, "symmetry": "Eu (⊥ c)", "relative_intensity": 5, "raman_active": false, "kinetic_energy": "Ca 60%, Te 21%, Sr 19%", "motion": "stretches Ca–Te"}, {"frequency_cm-1": 154, "symmetry": "A2u (∥ c)", "relative_intensity": 5, "raman_active": false, "kinetic_energy": "Ca 54%, Sr 25%, Te 22%", "motion": "stretches Ca–Te"}, {"frequency_cm-1": 159, "symmetry": "Eu (⊥ c)", "relative_intensity": 100, "raman_active": false, "kinetic_energy": "Ca 77%, Te 20%", "motion": "stretches Ca–Te"}, {"frequency_cm-1": 160, "symmetry": "A1u", "relative_intensity": null, "raman_active": false, "kinetic_energy": "Ca 76%, Te 19%", "motion": "stretches Ca–Te"}, {"frequency_cm-1": 163, "symmetry": "Eu (⊥ c)", "relative_intensity": 2, "raman_active": false, "kinetic_energy": "Ca 73%, Te 19%", "motion": "stretches Ca–Te"}, {"frequency_cm-1": 202, "symmetry": "A2u (∥ c)", "relative_intensity": 5, "raman_active": false, "kinetic_energy": "Ca 86%", "motion": "stretches Ca–Te"}, {"frequency_cm-1": 205, "symmetry": "A2u (∥ c)", "relative_intensity": 10, "raman_active": false, "kinetic_energy": "Ca 90%", "motion": "stretches Ca–Te"}, {"frequency_cm-1": 205, "symmetry": "Eu (⊥ c)", "relative_intensity": 4, "raman_active": false, "kinetic_energy": "Ca 90%", "motion": "stretches Ca–Te"}]}, "ground_state": {"method": "r²SCAN+rVV10", "program": "dft", "energy_above_hull_meV_per_atom": 9, "magnetic_order": "none"}, "notes_on_the_results": {"notes": ["The second strongest line, at 146 cm⁻¹, is 96% as strong as the strongest, so a small error could make them change places.", "The Born charges, as means over directions and each element's atoms, are 2.37 for Sr, 2.36 for Ca and −2.36 for Te."]}, "run_times": {"this_property": ["r²SCAN+rVV10 finite-difference Γ-point phonons with their ground state (16 atoms, 3×3×3 k-mesh): 2.1 min on 16 vCPUs (Intel Xeon).", "r²SCAN DFPT permittivity and Born charges with their ground state (16 atoms, 3×3×3 k-mesh, further k-points of its own for the field's response): 47 s on 16 vCPUs (AMD EPYC).", "Together these used 46 vCPU-minutes."]}}